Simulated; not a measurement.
{"formula": "AgPF6", "space_group": "R-3", "property": "effective masses", "method": {"name": "r²SCAN without spin–orbit coupling or phonons, as the bare bands' conductivity masses, averaged over each edge's carriers at 300 K", "program": "The DFT code and BoltzTraP2 26.3.1", "known_error": "We have no test on bands as narrow as its holes', whose masses depend strongly on the functional, and whose real carriers often hop as small polarons, while in our tests the electrons' masses of 12 semiconductors were 8% off HSE06's."}, "notes": ["A carrier's mass is the harmonic mean over directions.", "The distance to the next band is the least at one k-point, among the states within 0.1 eV of the edge.", "Values are capped at 50 mₑ. A heavier mass is only rough, and the interpolation's noise can make it far too light.", "Coordinates of k are in the reciprocal axes of the conventional cell.", "The remaining notes are on the crystal's structure and ground state.", "r²SCAN puts Cu's and Ag's filled d levels too high, so such a compound's gap is typically 1 to 2 eV too narrow, and can close."], "caution": "The crystal's structure or ground state is in some doubt; see the notes after the results.", "structure": {"cell": {"a": 5.048, "c": 13.961}, "sites": [["Ag", "3a", 0, 0, 0], ["P", "3b", 0, 0, 0.5], ["F", "18f", 0.0516, 0.2838, 0.4332]], "relaxed_in": "r²SCAN", "starting_structure": "a calculated one from the Alexandria database"}, "values": {"electron_mass_mₑ": 0.65, "electron_masses_by_direction_mₑ": {"in the ab plane": 0.66, "along c": 0.63}, "electron_density_of_states_mass_mₑ": 0.64, "effective_density_of_conduction_states_at_300_K_per_cm3": 1.3e+19, "conduction_bottom_at": "Γ", "distance_to_the_next_conduction_band_eV": "over 5", "hole_mass_mₑ": "over 50", "hole_masses_by_direction_mₑ": {"in the ab plane": "over 50", "along c": "over 50"}, "hole_density_of_states_mass_mₑ": "over 50", "valence_top_at": "zone-boundary point k = (0.5, 0, 0.5)", "distance_to_the_next_valence_band_eV": 0.0}, "ground_state": {"method": "r²SCAN", "program": "dft", "energy_above_hull_meV_per_atom": 0, "magnetic_order": "none"}, "notes_on_the_results": {"notes": ["Electrons, whose edge lies at Γ: 0.66 mₑ in the ab plane and 0.63 along c, with a harmonic mean of 0.65. Their density-of-states mass, with all bands and valleys, is 0.64 mₑ. At the edge's own wavevector, the next band lies 5.38 eV higher. Among the states within 0.1 eV of the edge, that vertical distance falls to about 5.10 eV.", "Holes, whose edge lies at the zone-boundary point k = (0.5, 0, 0.5): 190 mₑ in the ab plane and 150 along c, with a harmonic mean of 170. Their density-of-states mass, with all bands and valleys, is 64 mₑ. At the edge's own wavevector, the next band lies 0.05 eV lower. Among the states within 0.1 eV of the edge, that vertical distance falls to zero.", "The remaining notes are on the crystal's structure and ground state.", "Learned potentials relaxed some other structures of this formula and put them higher, and DFT didn't calculate them, so one may still be lower."]}, "run_times": {"this_property": ["r²SCAN single point with band energies, 3 runs (8 atoms, 98 k-points): from 8 s (bands at 78 k-points) to 9 s (bands at 94 k-points) on 4 vCPUs (AMD EPYC), summing to 25 s.", "r²SCAN single point with band energies, 2 runs (8 atoms, 98 k-points, bands at 320 k-points): 7 to 9 s each on 16 vCPUs (AMD EPYC).", "BoltzTraP2, band interpolation and Boltzmann transport (8 atoms, 5 bands, 220 irreducible k-points): 8 s on 4 vCPUs (AMD EPYC).", "Together these used 6.5 vCPU-minutes."]}}